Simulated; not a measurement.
{"formula": "RbZrVF7", "space_group": "Cmcm", "property": "refractive index and optical absorption", "method": {"name": "r²SCAN+U by independent particles, moved to HSE06's gap, without excitons, local fields, phonons or spin–orbit coupling", "program": "dft", "known_error": "We have no test on magnets, and in our tests on 54 other crystals with direct gaps over 1.2 eV, it missed the refractive index measured below the gap by 3% on average."}, "notes": ["In a magnet one shift for all transitions is crude, and those within an ion's own shell, which colour many such crystals, are missing.", "The onsets share the error of HSE06's gap. In our tests on 44 magnetic insulators of 3d metals, HSE06 missed the measured gap, mostly an edge of absorption, by 0.7 eV on average, and was usually too wide.", "The remaining notes are on the crystal's structure and ground state.", "In our tests on five chlorides and bromides, the gap in r²SCAN with a U was up to 1.5 eV too narrow. We have tested no fluoride, whose gap may be several eV too narrow.", "r²SCAN+U can choose the wrong magnetic order, or give one to a crystal that really has none."], "structure": {"cell": {"a": 6.589, "b": 11.235, "c": 8.202}, "sites": [["Rb", "4a", 0, 0, 0], ["Zr", "4c", 0, 0.3153, 0.25], ["V", "4c", 0, 0.6819, 0.25], ["F", "4c", 0, 0.499, 0.25], ["F", "8f", 0, 0.3103, 0.4975], ["F", "8g", 0.184, 0.1611, 0.25], ["F", "8g", 0.1982, 0.8642, 0.25]], "relaxed_in": "r²SCAN+U (U = 1 eV on V)", "starting_structure": "a calculated one from the Open Quantum Materials Database"}, "values": {"refractive_index_at_long_wavelengths": 1.54, "electronic_permittivity": 2.37, "refractive_index_at_589_nm": 1.56, "refractive_index_at_589_nm_by_polarisation": {"along a": 1.56, "along b": 1.54, "along c": 1.59}, "birefringence_at_long_wavelengths": 0.031, "birefringence_at_589_nm": 0.047, "abbe_number": 25, "onset_of_direct_absorption_at_1_per_μm_eV": 3.69, "onset_above_band_gap_eV": 0.28, "onset_of_direct_absorption_at_10_per_μm_eV": 3.77, "direct_absorption_at_589_nm_per_μm": 0, "efficiency_of_an_ideal_solar_cell_0.5_μm_thick_by_direct_absorption_percent": 0.6}, "ground_state": {"method": "r²SCAN+U", "program": "dft", "energy_above_hull_meV_per_atom": 23, "magnetic_order": "antiferromagnetic"}, "notes_on_the_results": {"notes": ["Every transition is moved up by 1.09 eV, which makes the least direct gap 3.47 eV, as in HSE06. The band gap in HSE06 is 3.41 eV, and without phonons nothing is absorbed between the two.", "The transition across r²SCAN+U's least direct gap, at Γ, is forbidden or nearly so: its Kane energy 2|p|²/m is under 0.01 eV. No transition at that point up to 3.0 eV higher has a mean Kane energy of 1 eV.", "The polarisations' onsets lie close together: their spread, from where one reaches 1 per μm to where all do, is 0.06 eV.", "Up to 10 eV, the mean ε₂, smoothed by 0.1 eV, has 5 peaks, of which the lowest in energy and the most prominent are 2.2 at 3.8 eV, 0.36 at 5.4 eV, 1.8 at 9.0 eV and 1.7 at 9.5 eV.", "The remaining notes are on the crystal's structure and ground state.", "Another structure of this formula, one built by analogy with a form of KZrVF₇, in space group Pnna, lies 20 meV per atom below the crystal."]}, "run_times": {"this_property": ["HSE06 single point with band energies (20 atoms, 36 k-points, bands at 4 k-points, spin-polarised): 55 s on 16 vCPUs (Intel Xeon).", "r²SCAN+U single point with independent-particle optics (20 atoms, 144 k-points, 72-point k-mesh for the optics, 167 bands, k·p interpolation between the k-points, spin-polarised): 95 s on 16 vCPUs (Intel Xeon).", "r²SCAN+U single point with independent-particle optics (20 atoms, 144 k-points, 1 k-point for the optics, 50 empty bands, spin-polarised): 91 s on 16 vCPUs (Intel Xeon).", "Together these used 64 vCPU-minutes."]}}